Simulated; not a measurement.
{"material": "amorphous HfSnO₄ on GaN", "family": "amorphous insulators on GaN and silicon carbide", "design": {"channel": "GaN", "host": "Hf", "guest": "Sn", "share": 0.5, "nitrogen": 0}, "what": "one periodic stack of amorphous HfSnO₄ and GaN(0001), with two interfaces", "formula": "Ga120Hf18Sn18H18N120O81", "method": "Quenched from the melt with the learned potential PET-MAD, and partly relaxed in r²SCAN with the channel's inner planes held. The barriers use this stack's line-up, HSE06 edges for the channel, and dielectric-dependent PBE0 edges for the vibrating glass. The channel is two mirrored halves, whose backs are capped with hydrogen and face each other across a gap.", "check_against_measurements": {"summary": "Barriers for holes were compared with 18 photoemission values from three groups, mostly of simple oxides on GaN. A change of insulator within one group's values was 0.63 eV off, against 1.03 eV for predicting no change, but among the metal oxides alone it was hardly better than predicting no change. Barriers for electrons failed the same check (1.6 eV off, no better than no change), and oxynitrides, the interface's own dipole and the other properties are unchecked.", "properties": {"barrier for holes": {"bar": "missed, with an error in a change of 0.63 eV, where 0.5 was allowed and predicting no change gives 1.03", "least_change_taken_as_resolved": "0.65 eV"}}, "failed": {"barrier for electrons": "an error in a change of 1.63 eV, against a bar of 0.50 and 1.60 for predicting no change"}}, "known_limit": "Against 12 measured cases on GaN and SiC, ten of this method's conduction edges were within about 0.8 eV, as often high as low. MgO's was about 3 eV too low, and that of an oxide of Al and Ti 1.5 eV too high. So a change in the barrier for electrons between insulators was no better than predicting none.", "caveats": ["By our own rule, a cell is partly crystallised if its cations' strongest Bragg peak is over half a perfect crystal's. Glassy ones have 0.15 to 0.4 of it, and some lie between.", "The hybrid's gaps of these glasses can miss those of real films by about 2 eV either way. Silica's is 9.9 eV against a measured 8.9 (Afanas'ev and Stesmans, 2000), and MgO's barriers on GaN are 2.3 eV for holes and 0.1 for electrons, against a measured 1.2 and 2.8 (Supardan and colleagues, 2019)."], "against_photoemission": "This very pair wasn't compared. In the check's HfO₂ on GaN, the barrier for holes is 0.31 eV above the median of 2 series of measurements (whose values span 1.3 eV). This design may miss by another amount.", "quench_ps": 13.8, "partly_crystallised": false, "strongest_bragg_peak_of_the_cations": 0.321, "barriers_ev": {"electrons": 0.131, "holes": 1.053}, "r2scan_gap_at_one_k_point_ev": 2.285, "largest_force_left_ev_angstrom": 0.288, "structure_from_learned_potential": {"lattice_angstrom": [[9.567, 5.524, 0.0], [-9.567, 5.524, 0.0], [0.0, 0.0, 46.142]], "sites_fractional": [["Ga", 0.9951, 0.5006, 0.6076], ["Ga", 0.1639, 0.8325, 0.609], ["Ga", 0.9973, 0.9974, 0.6074], ["Ga", 0.1622, 0.3322, 0.6065], ["Ga", 0.3316, 0.6631, 0.6076], ["Ga", 0.3278, 0.1634, 0.6106], ["Ga", 0.4981, 0.4972, 0.6079], ["Ga", 0.6652, 0.8321, 0.6085], ["Ga", 0.4914, 0.9924, 0.6073], ["Ga", 0.6617, 0.3307, 0.6066], ["Ga", 0.8305, 0.6658, 0.6087], ["Ga", 0.8308, 0.1666, 0.6073], ["N", 0.1648, 0.6648, 0.5948], ["N", 0.3304, 0.9991, 0.5941], ["N", 0.163, 0.1657, 0.5942], ["N", 0.3307, 0.497, 0.5934], ["N", 0.4978, 0.8304, 0.5938], ["N", 0.4945, 0.3279, 0.5942], ["N", 0.6642, 0.6662, 0.5944], ["N", 0.8312, 0.0004, 0.5942], ["N", 0.6612, 0.1617, 0.5944], ["N", 0.8284, 0.4984, 0.5937], ["N", 0.9962, 0.8305, 0.5939], ["N", 0.9953, 0.3333, 0.5938], ["Ga", 0.1668, 0.6669, 0.5523], ["Ga", 0.3328, 0.0003, 0.5522], ["Ga", 0.1668, 0.1664, 0.5521], ["Ga", 0.3335, 0.4999, 0.5517], ["Ga", 0.5, 0.833, 0.5518], ["Ga", 0.4985, 0.332, 0.5522], ["Ga", 0.6666, 0.6667, 0.5522], ["Ga", 0.8332, 0.9998, 0.5519], ["Ga", 0.6658, 0.1658, 0.5519], ["Ga", 0.8328, 0.5003, 0.5517], ["Ga", 0.9995, 0.8327, 0.552], ["Ga", 0.9995, 0.3335, 0.5516], ["N", 0.0, 0.5, 0.5379], ["N", 0.1667, 0.8333, 0.5379], ["N", 0.0, 0.0, 0.5379], ["N", 0.1667, 0.3333, 0.5379], ["N", 0.3333, 0.6667, 0.5379], ["N", 0.3333, 0.1667, 0.5379], ["N", 0.5, 0.5, 0.5379], ["N", 0.6667, 0.8333, 0.5379], ["N", 0.5, 0.0, 0.5379], ["N", 0.6667, 0.3333, 0.5379], ["N", 0.8333, 0.6667, 0.5379], ["N", 0.8333, 0.1667, 0.5379], ["Ga", 0.0, 0.5, 0.4955], ["Ga", 0.1667, 0.8333, 0.4955], ["Ga", 0.0, 0.0, 0.4955], ["Ga", 0.1667, 0.3333, 0.4955], ["Ga", 0.3333, 0.6667, 0.4955], ["Ga", 0.3333, 0.1667, 0.4955], ["Ga", 0.5, 0.5, 0.4955], ["Ga", 0.6667, 0.8333, 0.4955], ["Ga", 0.5, 0.0, 0.4955], ["Ga", 0.6667, 0.3333, 0.4955], ["Ga", 0.8333, 0.6667, 0.4955], ["Ga", 0.8333, 0.1667, 0.4955], ["N", 0.1667, 0.6667, 0.4816], ["N", 0.3333, 1.0, 0.4816], ["N", 0.1667, 0.1667, 0.4816], ["N", 0.3333, 0.5, 0.4816], ["N", 0.5, 0.8333, 0.4816], ["N", 0.5, 0.3333, 0.4816], ["N", 0.6667, 0.6667, 0.4816], ["N", 0.8333, 1.0, 0.4816], ["N", 0.6667, 0.1667, 0.4816], ["N", 0.8333, 0.5, 0.4816], ["N", 0.0, 0.8333, 0.4816], ["N", 1.0, 0.3333, 0.4816], ["Ga", 0.1667, 0.6667, 0.4392], ["Ga", 0.3333, 1.0, 0.4392], ["Ga", 0.1667, 0.1667, 0.4392], ["Ga", 0.3333, 0.5, 0.4392], ["Ga", 0.5, 0.8333, 0.4392], ["Ga", 0.5, 0.3333, 0.4392], ["Ga", 0.6667, 0.6667, 0.4392], ["Ga", 0.8333, 1.0, 0.4392], ["Ga", 0.6667, 0.1667, 0.4392], ["Ga", 0.8333, 0.5, 0.4392], ["Ga", 0.0, 0.8333, 0.4392], ["Ga", 1.0, 0.3333, 0.4392], ["N", 0.0, 0.5, 0.4253], ["N", 0.1667, 0.8333, 0.4253], ["N", 0.0, 0.0, 0.4253], ["N", 0.1667, 0.3333, 0.4253], ["N", 0.3333, 0.6667, 0.4253], ["N", 0.3333, 0.1667, 0.4253], ["N", 0.5, 0.5, 0.4253], ["N", 0.6667, 0.8333, 0.4253], ["N", 0.5, 0.0, 0.4253], ["N", 0.6667, 0.3333, 0.4253], ["N", 0.8333, 0.6667, 0.4253], ["N", 0.8333, 0.1667, 0.4253], ["Ga", 0.0, 0.5, 0.3829], ["Ga", 0.1667, 0.8333, 0.3829], ["Ga", 0.0, 0.0, 0.3829], ["Ga", 0.1667, 0.3333, 0.3829], ["Ga", 0.3333, 0.6667, 0.3829], ["Ga", 0.3333, 0.1667, 0.3829], ["Ga", 0.5, 0.5, 0.3829], ["Ga", 0.6667, 0.8333, 0.3829], ["Ga", 0.5, 0.0, 0.3829], ["Ga", 0.6667, 0.3333, 0.3829], ["Ga", 0.8333, 0.6667, 0.3829], ["Ga", 0.8333, 0.1667, 0.3829], ["N", 0.1667, 0.6667, 0.3691], ["N", 0.3333, 1.0, 0.3691], ["N", 0.1667, 0.1667, 0.3691], ["N", 0.3333, 0.5, 0.3691], ["N", 0.5, 0.8333, 0.3691], ["N", 0.5, 0.3333, 0.3691], ["N", 0.6667, 0.6667, 0.3691], ["N", 0.8333, 1.0, 0.3691], ["N", 0.6667, 0.1667, 0.3691], ["N", 0.8333, 0.5, 0.3691], ["N", 0.0, 0.8333, 0.3691], ["N", 1.0, 0.3333, 0.3691], ["H", 0.3333, 1.0, 0.3469], ["H", 0.1667, 0.1667, 0.3469], ["H", 0.3333, 0.5, 0.3469], ["H", 0.5, 0.8333, 0.3469], ["H", 0.6667, 0.6667, 0.3469], ["H", 0.6667, 0.1667, 0.3469], ["H", 0.8333, 0.5, 0.3469], ["H", 0.0, 0.8333, 0.3469], ["H", 1.0, 0.3333, 0.3469], ["Ga", 0.0021, 0.5028, 0.9971], ["Ga", 0.1665, 0.8329, 0.9991], ["Ga", 0.0011, 0.0013, 0.0029], ["Ga", 0.17, 0.3358, 0.9986], ["Ga", 0.3411, 0.6724, 0.9998], ["Ga", 0.334, 0.169, 0.0027], ["Ga", 0.5006, 0.4984, 0.9988], ["Ga", 0.6722, 0.8374, 0.0008], ["Ga", 0.5041, 0.0038, 0.9998], ["Ga", 0.6648, 0.3335, 0.0022], ["Ga", 0.8351, 0.6671, 0.9964], ["Ga", 0.8348, 0.1682, 0.0018], ["N", 0.1708, 0.6683, 0.0126], ["N", 0.3343, 0.9992, 0.0135], ["N", 0.1671, 0.1697, 0.0151], ["N", 0.337, 0.5034, 0.0134], ["N", 0.5048, 0.8379, 0.0144], ["N", 0.4998, 0.3358, 0.0152], ["N", 0.6688, 0.6664, 0.0121], ["N", 0.8362, 0.0033, 0.0154], ["N", 0.6686, 0.1682, 0.0149], ["N", 0.8345, 0.5016, 0.0129], ["N", 0.9994, 0.8315, 0.0137], ["N", 0.0025, 0.3376, 0.0129], ["Ga", 0.1672, 0.6666, 0.0554], ["Ga", 0.3333, 0.9991, 0.056], ["Ga", 0.1667, 0.1679, 0.0567], ["Ga", 0.334, 0.5003, 0.0556], ["Ga", 0.5004, 0.8338, 0.0563], ["Ga", 0.5001, 0.3343, 0.0569], ["Ga", 0.6674, 0.6661, 0.0552], ["Ga", 0.8334, 0.0004, 0.057], ["Ga", 0.6667, 0.1665, 0.0567], ["Ga", 0.8345, 0.5012, 0.0554], ["Ga", 0.9995, 0.832, 0.0559], ["Ga", 0.0011, 0.3349, 0.0555], ["N", 0.0, 0.5, 0.0702], ["N", 0.1667, 0.8333, 0.0702], ["N", 0.0, 0.0, 0.0702], ["N", 0.1667, 0.3333, 0.0702], ["N", 0.3333, 0.6667, 0.0702], ["N", 0.3333, 0.1667, 0.0702], ["N", 0.5, 0.5, 0.0702], ["N", 0.6667, 0.8333, 0.0702], ["N", 0.5, 0.0, 0.0702], ["N", 0.6667, 0.3333, 0.0702], ["N", 0.8333, 0.6667, 0.0702], ["N", 0.8333, 0.1667, 0.0702], ["Ga", 0.0, 0.5, 0.1126], ["Ga", 0.1667, 0.8333, 0.1126], ["Ga", 0.0, 0.0, 0.1126], ["Ga", 0.1667, 0.3333, 0.1126], ["Ga", 0.3333, 0.6667, 0.1126], ["Ga", 0.3333, 0.1667, 0.1126], ["Ga", 0.5, 0.5, 0.1126], ["Ga", 0.6667, 0.8333, 0.1126], ["Ga", 0.5, 0.0, 0.1126], ["Ga", 0.6667, 0.3333, 0.1126], ["Ga", 0.8333, 0.6667, 0.1126], ["Ga", 0.8333, 0.1667, 0.1126], ["N", 0.1667, 0.6667, 0.1264], ["N", 0.3333, 1.0, 0.1264], ["N", 0.1667, 0.1667, 0.1264], ["N", 0.3333, 0.5, 0.1264], ["N", 0.5, 0.8333, 0.1264], ["N", 0.5, 0.3333, 0.1264], ["N", 0.6667, 0.6667, 0.1264], ["N", 0.8333, 1.0, 0.1264], ["N", 0.6667, 0.1667, 0.1264], ["N", 0.8333, 0.5, 0.1264], ["N", 0.0, 0.8333, 0.1264], ["N", 1.0, 0.3333, 0.1264], ["Ga", 0.1667, 0.6667, 0.1689], ["Ga", 0.3333, 1.0, 0.1689], ["Ga", 0.1667, 0.1667, 0.1689], ["Ga", 0.3333, 0.5, 0.1689], ["Ga", 0.5, 0.8333, 0.1689], ["Ga", 0.5, 0.3333, 0.1689], ["Ga", 0.6667, 0.6667, 0.1689], ["Ga", 0.8333, 1.0, 0.1689], ["Ga", 0.6667, 0.1667, 0.1689], ["Ga", 0.8333, 0.5, 0.1689], ["Ga", 0.0, 0.8333, 0.1689], ["Ga", 1.0, 0.3333, 0.1689], ["N", 0.0, 0.5, 0.1827], ["N", 0.1667, 0.8333, 0.1827], ["N", 0.0, 0.0, 0.1827], ["N", 0.1667, 0.3333, 0.1827], ["N", 0.3333, 0.6667, 0.1827], ["N", 0.3333, 0.1667, 0.1827], ["N", 0.5, 0.5, 0.1827], ["N", 0.6667, 0.8333, 0.1827], ["N", 0.5, 0.0, 0.1827], ["N", 0.6667, 0.3333, 0.1827], ["N", 0.8333, 0.6667, 0.1827], ["N", 0.8333, 0.1667, 0.1827], ["Ga", 0.0, 0.5, 0.2251], ["Ga", 0.1667, 0.8333, 0.2251], ["Ga", 0.0, 0.0, 0.2251], ["Ga", 0.1667, 0.3333, 0.2251], ["Ga", 0.3333, 0.6667, 0.2251], ["Ga", 0.3333, 0.1667, 0.2251], ["Ga", 0.5, 0.5, 0.2251], ["Ga", 0.6667, 0.8333, 0.2251], ["Ga", 0.5, 0.0, 0.2251], ["Ga", 0.6667, 0.3333, 0.2251], ["Ga", 0.8333, 0.6667, 0.2251], ["Ga", 0.8333, 0.1667, 0.2251], ["N", 0.1667, 0.6667, 0.239], ["N", 0.3333, 1.0, 0.239], ["N", 0.1667, 0.1667, 0.239], ["N", 0.3333, 0.5, 0.239], ["N", 0.5, 0.8333, 0.239], ["N", 0.5, 0.3333, 0.239], ["N", 0.6667, 0.6667, 0.239], ["N", 0.8333, 1.0, 0.239], ["N", 0.6667, 0.1667, 0.239], ["N", 0.8333, 0.5, 0.239], ["N", 0.0, 0.8333, 0.239], ["N", 1.0, 0.3333, 0.239], ["H", 0.3333, 1.0, 0.2611], ["H", 0.1667, 0.1667, 0.2611], ["H", 0.3333, 0.5, 0.2611], ["H", 0.5, 0.8333, 0.2611], ["H", 0.6667, 0.6667, 0.2611], ["H", 0.6667, 0.1667, 0.2611], ["H", 0.8333, 0.5, 0.2611], ["H", 0.0, 0.8333, 0.2611], ["H", 1.0, 0.3333, 0.2611], ["O", 0.0151, 0.9712, 0.843], ["Sn", 0.0003, 0.3623, 0.6723], ["Sn", 0.2969, 0.6194, 0.7261], ["O", 0.6934, 0.2292, 0.8621], ["Sn", 0.1526, 0.9776, 0.6708], ["O", 0.4959, 0.9795, 0.6486], ["O", 0.6833, 0.9046, 0.8545], ["O", 0.7639, 0.9381, 0.9068], ["O", 0.5747, 0.0374, 0.8194], ["O", 0.7563, 0.4991, 0.8309], ["O", 0.0885, 0.8534, 0.7614], ["Hf", 0.3683, 0.2791, 0.7861], ["O", 0.1823, 0.5143, 0.9149], ["O", 0.6594, 0.4562, 0.706], ["Sn", 0.4959, 0.1468, 0.846], ["Hf", 0.045, 0.4109, 0.8865], ["Hf", 0.1615, 0.0098, 0.8749], ["O", 0.6744, 0.8571, 0.6482], ["O", 0.59, 0.1978, 0.7048], ["Sn", 0.8648, 0.1191, 0.7661], ["O", 0.2918, 0.2259, 0.7455], ["O", 0.699, 0.8696, 0.9616], ["O", 0.6663, 0.3187, 0.6473], ["O", 0.5277, 0.6056, 0.8535], ["O", 0.1638, 0.1155, 0.7988], ["Hf", 0.8504, 0.994, 0.6766], ["O", 0.0593, 0.811, 0.7034], ["O", 0.7472, 0.6247, 0.8893], ["O", 0.6023, 0.0345, 0.9077], ["O", 0.542, 0.2749, 0.7535], ["O", 0.3886, 0.6914, 0.96], ["Sn", 0.0386, 0.6494, 0.7797], ["O", 0.9599, 0.1965, 0.6962], ["Hf", 0.9827, 0.9194, 0.7982], ["O", 0.3106, 0.9938, 0.8554], ["O", 0.75, 0.214, 0.7562], ["O", 0.0783, 0.8503, 0.9064], ["O", 0.0044, 0.5341, 0.9582], ["O", 0.8183, 0.656, 0.6483], ["O", 0.4621, 0.1825, 0.8047], ["Hf", 0.5577, 0.8622, 0.9365], ["O", 0.0722, 0.0918, 0.9099], ["Sn", 0.7866, 0.4964, 0.6704], ["Hf", 0.372, 0.4158, 0.8639], ["Hf", 0.9179, 0.8326, 0.7295], ["O", 0.5109, 0.332, 0.8597], ["O", 0.3902, 0.9671, 0.7582], ["O", 0.9018, 0.0851, 0.807], ["Sn", 0.6318, 0.8772, 0.8123], ["O", 0.2691, 0.3705, 0.8127], ["O", 0.6177, 0.295, 0.9637], ["O", 0.7867, 0.8328, 0.7009], ["Sn", 0.9165, 0.0812, 0.9338], ["O", 0.8652, 0.4022, 0.6979], ["O", 0.1142, 0.5562, 0.8043], ["Hf", 0.5553, 0.0979, 0.7777], ["O", 0.796, 0.6868, 0.7559], ["O", 0.454, 0.6373, 0.6983], ["O", 0.8792, 0.2299, 0.9093], ["O", 0.1623, 0.834, 0.6476], ["Hf", 0.7297, 0.5949, 0.7959], ["O", 0.7567, 0.7909, 0.8066], ["Hf", 0.9844, 0.6617, 0.9323], ["Sn", 0.0809, 0.1889, 0.8314], ["O", 0.1793, 0.3458, 0.9594], ["O", 0.2296, 0.2082, 0.8588], ["O", 0.1572, 0.6657, 0.7444], ["O", 0.3547, 0.8046, 0.706], ["O", 0.9665, 0.4913, 0.6476], ["O", 0.4888, 0.4769, 0.6468], ["O", 0.4816, 0.4709, 0.9584], ["Sn", 0.3406, 0.4788, 0.6689], ["O", 0.0456, 0.2773, 0.7532], ["O", 0.8434, 0.4939, 0.7697], ["O", 0.3228, 0.5242, 0.7587], ["O", 0.0534, 0.0388, 0.7022], ["O", 0.9559, 0.2209, 0.8592], ["O", 0.9604, 0.7301, 0.8074], ["Sn", 0.7444, 0.3723, 0.7352], ["O", 0.3093, 0.0504, 0.7037], ["O", 0.9325, 0.5116, 0.8911], ["O", 0.3019, 0.1454, 0.6494], ["O", 0.6609, 0.9715, 0.7732], ["Hf", 0.6572, 0.7363, 0.8822], ["O", 0.8469, 0.668, 0.9565], ["Sn", 0.4611, 0.3003, 0.9329], ["O", 0.1471, 0.8351, 0.9588], ["Hf", 0.4407, 0.252, 0.7139], ["O", 0.5253, 0.0063, 0.9599], ["O", 0.3628, 0.6618, 0.6471], ["O", 0.9337, 0.9828, 0.7573], ["Hf", 0.2373, 0.8754, 0.7295], ["O", 0.8233, 0.1615, 0.961], ["Hf", 0.5047, 0.8162, 0.6748], ["Sn", 0.2886, 0.5529, 0.7999], ["O", 0.1547, 0.3607, 0.6464], ["O", 0.3838, 0.4024, 0.9072], ["O", 0.1764, 0.4657, 0.6978], ["Hf", 0.7558, 0.0929, 0.8749], ["O", 0.3194, 0.1649, 0.9629], ["O", 0.2077, 0.4502, 0.8602], ["O", 0.5043, 0.6929, 0.9106], ["O", 0.3238, 0.1158, 0.9095], ["Hf", 0.7315, 0.452, 0.8716], ["Sn", 0.6803, 0.1947, 0.9367], ["Sn", 0.3313, 0.5087, 0.9376], ["O", 0.8325, 0.1808, 0.6487], ["Hf", 0.6444, 0.1426, 0.6697], ["O", 0.668, 0.9976, 0.6917], ["Sn", 0.1647, 0.0088, 0.9386], ["Sn", 0.1335, 0.2292, 0.7214], ["O", 0.9882, 0.988, 0.6474], ["O", 0.6301, 0.3187, 0.9107], ["O", 0.4344, 0.7402, 0.8077], ["O", 0.3132, 0.3241, 0.6965], ["O", 0.0048, 0.0091, 0.9627], ["O", 0.527, 0.4727, 0.7904]]}, "structure_after_r2scan": {"lattice_angstrom": [[9.567, 5.524, 0.0], [-9.567, 5.524, 0.0], [0.0, 0.0, 46.142]], "sites_fractional": [["Ga", 0.9976, 0.5001, 0.6079], ["Ga", 0.1659, 0.8312, 0.6089], ["Ga", 0.9995, 0.9963, 0.6075], ["Ga", 0.1649, 0.3324, 0.6066], ["Ga", 0.3343, 0.6628, 0.6079], ["Ga", 0.3297, 0.1621, 0.6108], ["Ga", 0.5003, 0.4963, 0.6079], ["Ga", 0.6676, 0.8317, 0.6086], ["Ga", 0.4934, 0.9917, 0.6077], ["Ga", 0.6637, 0.3299, 0.607], ["Ga", 0.8325, 0.6648, 0.6092], ["Ga", 0.8336, 0.1662, 0.6074], ["N", 0.1671, 0.6638, 0.595], ["N", 0.3324, 0.9981, 0.5942], ["N", 0.1653, 0.1654, 0.5946], ["N", 0.3332, 0.497, 0.5936], ["N", 0.5001, 0.8302, 0.5941], ["N", 0.4966, 0.327, 0.5945], ["N", 0.6667, 0.6656, 0.5946], ["N", 0.8335, 0.9998, 0.5944], ["N", 0.6634, 0.1612, 0.5948], ["N", 0.8306, 0.4975, 0.5941], ["N", 0.9981, 0.8295, 0.5941], ["N", 0.9978, 0.3331, 0.594], ["Ga", 0.1671, 0.6668, 0.5523], ["Ga", 0.3331, 0.0002, 0.5522], ["Ga", 0.1671, 0.1664, 0.5522], ["Ga", 0.3337, 0.5, 0.5517], ["Ga", 0.5002, 0.833, 0.5519], ["Ga", 0.4987, 0.3319, 0.5522], ["Ga", 0.667, 0.6667, 0.5523], ["Ga", 0.8335, 0.9998, 0.552], ["Ga", 0.6659, 0.1657, 0.552], ["Ga", 0.833, 0.5003, 0.5519], ["Ga", 0.9997, 0.8324, 0.5521], ["Ga", 0.9998, 0.3336, 0.5517], ["N", 0.0, 0.5, 0.5379], ["N", 0.1667, 0.8333, 0.5379], ["N", 0.0, 0.0, 0.5379], ["N", 0.1667, 0.3333, 0.5379], ["N", 0.3333, 0.6667, 0.5379], ["N", 0.3333, 0.1667, 0.5379], ["N", 0.5, 0.5, 0.5379], ["N", 0.6667, 0.8333, 0.5379], ["N", 0.5, 0.0, 0.5379], ["N", 0.6667, 0.3333, 0.5379], ["N", 0.8333, 0.6667, 0.5379], ["N", 0.8333, 0.1667, 0.5379], ["Ga", 0.0, 0.5, 0.4955], ["Ga", 0.1667, 0.8333, 0.4955], ["Ga", 0.0, 0.0, 0.4955], ["Ga", 0.1667, 0.3333, 0.4955], ["Ga", 0.3333, 0.6667, 0.4955], ["Ga", 0.3333, 0.1667, 0.4955], ["Ga", 0.5, 0.5, 0.4955], ["Ga", 0.6667, 0.8333, 0.4955], ["Ga", 0.5, 0.0, 0.4955], ["Ga", 0.6667, 0.3333, 0.4955], ["Ga", 0.8333, 0.6667, 0.4955], ["Ga", 0.8333, 0.1667, 0.4955], ["N", 0.1667, 0.6667, 0.4816], ["N", 0.3333, 1.0, 0.4816], ["N", 0.1667, 0.1667, 0.4816], ["N", 0.3333, 0.5, 0.4816], ["N", 0.5, 0.8333, 0.4816], ["N", 0.5, 0.3333, 0.4816], ["N", 0.6667, 0.6667, 0.4816], ["N", 0.8333, 1.0, 0.4816], ["N", 0.6667, 0.1667, 0.4816], ["N", 0.8333, 0.5, 0.4816], ["N", 0.0, 0.8333, 0.4816], ["N", 1.0, 0.3333, 0.4816], ["Ga", 0.1667, 0.6667, 0.4392], ["Ga", 0.3333, 1.0, 0.4392], ["Ga", 0.1667, 0.1667, 0.4392], ["Ga", 0.3333, 0.5, 0.4392], ["Ga", 0.5, 0.8333, 0.4392], ["Ga", 0.5, 0.3333, 0.4392], ["Ga", 0.6667, 0.6667, 0.4392], ["Ga", 0.8333, 1.0, 0.4392], ["Ga", 0.6667, 0.1667, 0.4392], ["Ga", 0.8333, 0.5, 0.4392], ["Ga", 0.0, 0.8333, 0.4392], ["Ga", 1.0, 0.3333, 0.4392], ["N", 0.0, 0.5, 0.4253], ["N", 0.1667, 0.8333, 0.4253], ["N", 0.0, 0.0, 0.4253], ["N", 0.1667, 0.3333, 0.4253], ["N", 0.3333, 0.6667, 0.4253], ["N", 0.3333, 0.1667, 0.4253], ["N", 0.5, 0.5, 0.4253], ["N", 0.6667, 0.8333, 0.4253], ["N", 0.5, 0.0, 0.4253], ["N", 0.6667, 0.3333, 0.4253], ["N", 0.8333, 0.6667, 0.4253], ["N", 0.8333, 0.1667, 0.4253], ["Ga", 0.0, 0.5, 0.3829], ["Ga", 0.1667, 0.8333, 0.3829], ["Ga", 0.0, 0.0, 0.3829], ["Ga", 0.1667, 0.3333, 0.3829], ["Ga", 0.3333, 0.6667, 0.3829], ["Ga", 0.3333, 0.1667, 0.3829], ["Ga", 0.5, 0.5, 0.3829], ["Ga", 0.6667, 0.8333, 0.3829], ["Ga", 0.5, 0.0, 0.3829], ["Ga", 0.6667, 0.3333, 0.3829], ["Ga", 0.8333, 0.6667, 0.3829], ["Ga", 0.8333, 0.1667, 0.3829], ["N", 0.1667, 0.6667, 0.3691], ["N", 0.3333, 1.0, 0.3691], ["N", 0.1667, 0.1667, 0.3691], ["N", 0.3333, 0.5, 0.3691], ["N", 0.5, 0.8333, 0.3691], ["N", 0.5, 0.3333, 0.3691], ["N", 0.6667, 0.6667, 0.3691], ["N", 0.8333, 1.0, 0.3691], ["N", 0.6667, 0.1667, 0.3691], ["N", 0.8333, 0.5, 0.3691], ["N", 0.0, 0.8333, 0.3691], ["N", 1.0, 0.3333, 0.3691], ["H", 0.3333, 1.0, 0.3469], ["H", 0.1667, 0.1667, 0.3469], ["H", 0.3333, 0.5, 0.3469], ["H", 0.5, 0.8333, 0.3469], ["H", 0.6667, 0.6667, 0.3469], ["H", 0.6667, 0.1667, 0.3469], ["H", 0.8333, 0.5, 0.3469], ["H", 0.0, 0.8333, 0.3469], ["H", 1.0, 0.3333, 0.3469], ["Ga", 0.9993, 0.5064, 0.9951], ["Ga", 0.166, 0.835, 0.9996], ["Ga", 0.0015, 0.0021, 0.0014], ["Ga", 0.1658, 0.3334, 0.9986], ["Ga", 0.3394, 0.6711, 0.999], ["Ga", 0.335, 0.1714, 0.0031], ["Ga", 0.5008, 0.4993, 0.9998], ["Ga", 0.6716, 0.838, 0.0015], ["Ga", 0.5036, 0.0041, 0.9997], ["Ga", 0.665, 0.334, 0.0029], ["Ga", 0.834, 0.6707, 0.9987], ["Ga", 0.8359, 0.1697, 0.0006], ["N", 0.1696, 0.6683, 0.0118], ["N", 0.3352, 0.0012, 0.0135], ["N", 0.1667, 0.1706, 0.0149], ["N", 0.3336, 0.5011, 0.0126], ["N", 0.5018, 0.8364, 0.0141], ["N", 0.5009, 0.3372, 0.0157], ["N", 0.6662, 0.6671, 0.0134], ["N", 0.8377, 0.0055, 0.0147], ["N", 0.6698, 0.168, 0.0146], ["N", 0.8343, 0.5032, 0.0129], ["N", 0.0005, 0.8352, 0.0143], ["N", 0.002, 0.3408, 0.012], ["Ga", 0.1667, 0.6662, 0.055], ["Ga", 0.3335, 0.9993, 0.0561], ["Ga", 0.1661, 0.1676, 0.0567], ["Ga", 0.3331, 0.4999, 0.0556], ["Ga", 0.4998, 0.8336, 0.0562], ["Ga", 0.5002, 0.3344, 0.0573], ["Ga", 0.6669, 0.6662, 0.0559], ["Ga", 0.8342, 0.0012, 0.0567], ["Ga", 0.6671, 0.1662, 0.0566], ["Ga", 0.8348, 0.5013, 0.0555], ["Ga", 0.9999, 0.8333, 0.0563], ["Ga", 0.0007, 0.3354, 0.0551], ["N", 0.0, 0.5, 0.0702], ["N", 0.1667, 0.8333, 0.0702], ["N", 0.0, 0.0, 0.0702], ["N", 0.1667, 0.3333, 0.0702], ["N", 0.3333, 0.6667, 0.0702], ["N", 0.3333, 0.1667, 0.0702], ["N", 0.5, 0.5, 0.0702], ["N", 0.6667, 0.8333, 0.0702], ["N", 0.5, 0.0, 0.0702], ["N", 0.6667, 0.3333, 0.0702], ["N", 0.8333, 0.6667, 0.0702], ["N", 0.8333, 0.1667, 0.0702], ["Ga", 0.0, 0.5, 0.1126], ["Ga", 0.1667, 0.8333, 0.1126], ["Ga", 0.0, 0.0, 0.1126], ["Ga", 0.1667, 0.3333, 0.1126], ["Ga", 0.3333, 0.6667, 0.1126], ["Ga", 0.3333, 0.1667, 0.1126], ["Ga", 0.5, 0.5, 0.1126], ["Ga", 0.6667, 0.8333, 0.1126], ["Ga", 0.5, 0.0, 0.1126], ["Ga", 0.6667, 0.3333, 0.1126], ["Ga", 0.8333, 0.6667, 0.1126], ["Ga", 0.8333, 0.1667, 0.1126], ["N", 0.1667, 0.6667, 0.1264], ["N", 0.3333, 1.0, 0.1264], ["N", 0.1667, 0.1667, 0.1264], ["N", 0.3333, 0.5, 0.1264], ["N", 0.5, 0.8333, 0.1264], ["N", 0.5, 0.3333, 0.1264], ["N", 0.6667, 0.6667, 0.1264], ["N", 0.8333, 1.0, 0.1264], ["N", 0.6667, 0.1667, 0.1264], ["N", 0.8333, 0.5, 0.1264], ["N", 0.0, 0.8333, 0.1264], ["N", 1.0, 0.3333, 0.1264], ["Ga", 0.1667, 0.6667, 0.1689], ["Ga", 0.3333, 1.0, 0.1689], ["Ga", 0.1667, 0.1667, 0.1689], ["Ga", 0.3333, 0.5, 0.1689], ["Ga", 0.5, 0.8333, 0.1689], ["Ga", 0.5, 0.3333, 0.1689], ["Ga", 0.6667, 0.6667, 0.1689], ["Ga", 0.8333, 1.0, 0.1689], ["Ga", 0.6667, 0.1667, 0.1689], ["Ga", 0.8333, 0.5, 0.1689], ["Ga", 0.0, 0.8333, 0.1689], ["Ga", 1.0, 0.3333, 0.1689], ["N", 0.0, 0.5, 0.1827], ["N", 0.1667, 0.8333, 0.1827], ["N", 0.0, 0.0, 0.1827], ["N", 0.1667, 0.3333, 0.1827], ["N", 0.3333, 0.6667, 0.1827], ["N", 0.3333, 0.1667, 0.1827], ["N", 0.5, 0.5, 0.1827], ["N", 0.6667, 0.8333, 0.1827], ["N", 0.5, 0.0, 0.1827], ["N", 0.6667, 0.3333, 0.1827], ["N", 0.8333, 0.6667, 0.1827], ["N", 0.8333, 0.1667, 0.1827], ["Ga", 0.0, 0.5, 0.2251], ["Ga", 0.1667, 0.8333, 0.2251], ["Ga", 0.0, 0.0, 0.2251], ["Ga", 0.1667, 0.3333, 0.2251], ["Ga", 0.3333, 0.6667, 0.2251], ["Ga", 0.3333, 0.1667, 0.2251], ["Ga", 0.5, 0.5, 0.2251], ["Ga", 0.6667, 0.8333, 0.2251], ["Ga", 0.5, 0.0, 0.2251], ["Ga", 0.6667, 0.3333, 0.2251], ["Ga", 0.8333, 0.6667, 0.2251], ["Ga", 0.8333, 0.1667, 0.2251], ["N", 0.1667, 0.6667, 0.239], ["N", 0.3333, 1.0, 0.239], ["N", 0.1667, 0.1667, 0.239], ["N", 0.3333, 0.5, 0.239], ["N", 0.5, 0.8333, 0.239], ["N", 0.5, 0.3333, 0.239], ["N", 0.6667, 0.6667, 0.239], ["N", 0.8333, 1.0, 0.239], ["N", 0.6667, 0.1667, 0.239], ["N", 0.8333, 0.5, 0.239], ["N", 0.0, 0.8333, 0.239], ["N", 1.0, 0.3333, 0.239], ["H", 0.3333, 1.0, 0.2611], ["H", 0.1667, 0.1667, 0.2611], ["H", 0.3333, 0.5, 0.2611], ["H", 0.5, 0.8333, 0.2611], ["H", 0.6667, 0.6667, 0.2611], ["H", 0.6667, 0.1667, 0.2611], ["H", 0.8333, 0.5, 0.2611], ["H", 0.0, 0.8333, 0.2611], ["H", 1.0, 0.3333, 0.2611], ["O", 0.04, 0.9714, 0.8439], ["Sn", 0.008, 0.3611, 0.6728], ["Sn", 0.3075, 0.6156, 0.7278], ["O", 0.7177, 0.2223, 0.8633], ["Sn", 0.1563, 0.9714, 0.671], ["O", 0.5015, 0.978, 0.649], ["O", 0.7191, 0.9059, 0.8569], ["O", 0.8442, 0.9746, 0.9055], ["O", 0.585, 0.0216, 0.8204], ["O", 0.7705, 0.4901, 0.8308], ["O", 0.0886, 0.8382, 0.761], ["Hf", 0.3813, 0.265, 0.7856], ["O", 0.2181, 0.5141, 0.9084], ["O", 0.6663, 0.4494, 0.7064], ["Sn", 0.5227, 0.139, 0.8467], ["Hf", 0.0871, 0.4215, 0.8771], ["Hf", 0.1896, 0.0258, 0.875], ["O", 0.6793, 0.8539, 0.6485], ["O", 0.5956, 0.1908, 0.7055], ["Sn", 0.87, 0.1022, 0.7658], ["O", 0.3015, 0.2282, 0.7449], ["O", 0.6917, 0.8645, 0.9627], ["O", 0.6702, 0.3165, 0.6479], ["O", 0.6128, 0.6012, 0.861], ["O", 0.1881, 0.0907, 0.7983], ["Hf", 0.8545, 0.988, 0.6768], ["O", 0.0611, 0.8001, 0.7033], ["O", 0.8193, 0.6363, 0.8981], ["O", 0.6426, 0.035, 0.9091], ["O", 0.545, 0.2681, 0.7541], ["O", 0.3839, 0.6787, 0.9583], ["Sn", 0.0444, 0.6325, 0.7797], ["O", 0.9697, 0.1919, 0.6952], ["Hf", 0.9981, 0.9075, 0.7976], ["O", 0.335, 0.997, 0.8582], ["O", 0.7524, 0.1977, 0.7563], ["O", 0.091, 0.8678, 0.9068], ["O", 0.9901, 0.5408, 0.9562], ["O", 0.8239, 0.6526, 0.6489], ["O", 0.4846, 0.1759, 0.8058], ["Hf", 0.5571, 0.8531, 0.9368], ["O", 0.1357, 0.1329, 0.9106], ["Sn", 0.7946, 0.4933, 0.6709], ["Hf", 0.4269, 0.4254, 0.8633], ["Hf", 0.9151, 0.8137, 0.7294], ["O", 0.537, 0.3219, 0.8618], ["O", 0.3913, 0.9556, 0.7595], ["O", 0.921, 0.0729, 0.8061], ["Sn", 0.6504, 0.8688, 0.8153], ["O", 0.2486, 0.3408, 0.8021], ["O", 0.6186, 0.2896, 0.9644], ["O", 0.788, 0.8288, 0.702], ["Sn", 0.9843, 0.142, 0.9332], ["O", 0.8708, 0.395, 0.6985], ["O", 0.1329, 0.5611, 0.8062], ["Hf", 0.5618, 0.0806, 0.7784], ["O", 0.7916, 0.665, 0.7557], ["O", 0.4605, 0.6335, 0.6989], ["O", 0.9389, 0.2564, 0.9056], ["O", 0.1665, 0.829, 0.6477], ["Hf", 0.7355, 0.5843, 0.7969], ["O", 0.7728, 0.782, 0.8076], ["Hf", 0.9704, 0.6807, 0.9329], ["Sn", 0.1073, 0.1818, 0.8276], ["O", 0.1627, 0.3326, 0.9576], ["O", 0.2636, 0.2216, 0.8559], ["O", 0.1579, 0.6536, 0.7438], ["O", 0.3611, 0.7996, 0.707], ["O", 0.9716, 0.4889, 0.6483], ["O", 0.4938, 0.4762, 0.6469], ["O", 0.4806, 0.467, 0.9594], ["Sn", 0.3466, 0.478, 0.6692], ["O", 0.0465, 0.2618, 0.7522], ["O", 0.8495, 0.477, 0.7701], ["O", 0.3589, 0.561, 0.763], ["O", 0.0565, 0.0286, 0.7026], ["O", 0.9936, 0.2309, 0.8544], ["O", 0.9676, 0.7162, 0.8072], ["Sn", 0.7472, 0.3589, 0.7354], ["O", 0.3124, 0.0439, 0.7045], ["O", 0.9618, 0.4965, 0.8778], ["O", 0.3063, 0.1396, 0.6498], ["O", 0.6686, 0.9566, 0.7754], ["Hf", 0.7282, 0.7593, 0.887], ["O", 0.8444, 0.6905, 0.9594], ["Sn", 0.4825, 0.3029, 0.9333], ["O", 0.1489, 0.8415, 0.9596], ["Hf", 0.4461, 0.2471, 0.7133], ["O", 0.5274, 0.0052, 0.9597], ["O", 0.3683, 0.6613, 0.6475], ["O", 0.9375, 0.9644, 0.7577], ["Hf", 0.2401, 0.8659, 0.7296], ["O", 0.8403, 0.1765, 0.9593], ["Hf", 0.5099, 0.8131, 0.6753], ["Sn", 0.3022, 0.544, 0.8053], ["O", 0.161, 0.3622, 0.6467], ["O", 0.4107, 0.4062, 0.9067], ["O", 0.1834, 0.4606, 0.6995], ["Hf", 0.8018, 0.0996, 0.876], ["O", 0.3285, 0.179, 0.9636], ["O", 0.2694, 0.4744, 0.8507], ["O", 0.5629, 0.7133, 0.9104], ["O", 0.3635, 0.1153, 0.9124], ["Hf", 0.7631, 0.4532, 0.8713], ["Sn", 0.684, 0.1874, 0.9377], ["Sn", 0.3343, 0.4937, 0.937], ["O", 0.8386, 0.179, 0.6489], ["Hf", 0.6517, 0.1401, 0.6697], ["O", 0.6738, 0.9953, 0.692], ["Sn", 0.1885, 0.0195, 0.9388], ["Sn", 0.1398, 0.2217, 0.7204], ["O", 0.9922, 0.9839, 0.6476], ["O", 0.6619, 0.3282, 0.9122], ["O", 0.4633, 0.7132, 0.8192], ["O", 0.3188, 0.3184, 0.6956], ["O", 0.0204, 0.0221, 0.9614], ["O", 0.5269, 0.4572, 0.7987]]}, "definitions": "The barrier for holes is the channel's valence edge less the insulator's, and that for electrons is the insulator's conduction edge less the channel's. By our own rule, the glass's valence edge passes over one filled level for every 20 anions, which in oxides usually puts it 0.2 to 0.7 eV under the highest, and with nitrogen can put it further. Its conduction edge passes over up to as many empty levels that are spread over fewer than ten atoms.", "run_times": ["r²SCAN and HSE06 on the channel's crystal (4 atoms): 11 s on 16 vCPUs (Intel Xeon).", "melt, quench and vibrations of the glass with PET-MAD, 6 runs (102 atoms): 1,471 to 1,591 s each on 4 vCPUs (AMD EPYC).", "r²SCAN relaxation of the glass in the DFT code, 6 runs (102 atoms): 178 to 935 s each on 16 vCPUs (AMD EPYC, Intel Xeon).", "levels of the glass in the DFT code, once with HSE06 and twice with dielectric-dependent PBE0, 6 runs (102 atoms): 383 to 2,407 s each on 16 vCPUs (AMD EPYC, Intel Xeon).", "melt and quench of the insulator on the channel with PET-MAD, 10 runs (285 atoms): 1,257 to 2,180 s each on 16 vCPUs (AMD EPYC).", "r²SCAN relaxation of the stack in the DFT code, 10 runs (375 atoms): 506 to 1,375 s each on 16 vCPUs (AMD EPYC, Intel Xeon)."]}